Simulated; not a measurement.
{"formula": "Cs2RuBr6", "space_group": "Fm-3m", "property": "orbital make-up of the electronic states", "method": {"name": "r²SCAN+rVV10, with Löwdin's projections of the states", "program": "our DFT code", "known_error": "In our tests on 61 crystals, our DFT code and VASP agreed within 0.05 eV on a centre and 1 point on a share nine times in ten, but another choice of orbitals often changes a share by 10 to 60% of itself, and typically moves a centre by 0.1 eV, or by 0.3 for an early metal's d and 0.7 for a metal's p."}, "notes": ["Our DFT code projects the states on free atoms' orbitals, made orthogonal by Löwdin's method, and our own script averages over energy, so counts and shares are approximate.", "A shell's centre is the mean energy of the middle 80% of its filled states, over all its element's atoms, and its marks are the means around their 10% and 90% points. Its count includes its share of the bonds, so a formally empty shell has one too.", "Energies are from the valence-band top, and states are counted down to −12 eV, or −17 for Cs 5p and Br 4p. A shell may have gaps between its marks, so its centre is a mean and needn't be a level. Weight in a distant band can pull a mark far out, and the centre too.", "The shares of the highest filled and the lowest empty state are means over any states that are degenerate with them. Those within 0.3 eV can differ, since a flatter band nearby can outweigh that state.", "The rest of the states lies in shells that aren't named, such as most elements' outer s, or in no orbital, as between the atoms. Most metals' empty p shells aren't projected on, so their neighbours' counts and shares take in part of that weight.", "The empty d shell of Cs isn't projected on, so the other atoms' shares take in part of that weight.", "These states are calculated without spin–orbit coupling, which would split Br 4p and Cs 5p.", "The remaining notes are on the crystal's structure and ground state.", "Without a U, the gap in r²SCAN+rVV10 of a compound with moments on an open d shell can be several times too narrow.", "r²SCAN+rVV10 can choose the wrong magnetic order, or give one to a crystal that really has none."], "caution": "The crystal's structure or ground state is in some doubt; see the notes after the results.", "values": {"filled_shells": {"Cs 5p": {"electrons_per_atom": 6.0, "centre_eV": -7.13, "lower_mark_eV": -7.2, "upper_mark_eV": -6.8}, "Ru 4d": {"electrons_per_atom": 6.5, "centre_eV": -3.18, "lower_mark_eV": -4.4, "upper_mark_eV": -0.4}, "Br 4p": {"electrons_per_atom": 5.4, "centre_eV": -2.18, "lower_mark_eV": -4.2, "upper_mark_eV": -1.0}}, "shares_within_0.3_eV_of_the_valence_band_top_percent": {"Ru 4d": 61, "Br 4p": 37, "the rest": 2}, "shares_within_0.3_eV_of_the_conduction_band_bottom_percent": {"Ru 4d": 70, "Br 4p": 28, "the rest": 2}, "shares_of_the_highest_filled_state_percent": {"Ru 4d": 59, "Br 4p": 40, "the rest": 1}, "shares_of_the_lowest_empty_state_percent": {"Ru 4d": 72, "Br 4p": 24, "the rest": 4}}, "structure": {"cell": {"a": 10.572}, "sites": [["Cs", "8c", 0.25, 0.25, 0.25], ["Ru", "4a", 0, 0, 0], ["Br", "24e", 0.2365, 0, 0]], "relaxed_in": "r²SCAN+rVV10", "starting_structure": "a calculated one, made by putting other elements into a structure from the Materials Project or the Crystallography Open Database and relaxing it with the learned potential PET-OMat"}, "ground_state": {"method": "r²SCAN+rVV10", "program": "our DFT code", "energy_above_hull_meV_per_atom": 0, "magnetic_order": "antiferromagnetic"}, "notes_on_the_results": {"notes": ["The highest energy at which Cs 5p holds most of the states is −7.02 eV, and the next band begins 2.10 eV above that.", "The remaining notes are on the crystal's structure and ground state.", "A distortion to a lower symmetry strains the crystal by up to 1.3% and shifts atoms by up to 0.02 Å, which is averaged out in the structure that is given.", "The ground state leaves out spin–orbit coupling, which is strong on Ru, and can change or remove the moments, and with them the order and any gap."]}, "run_times": {"this_property": ["Our DFT code, r²SCAN+rVV10 single point with density of states (18 atoms, 5×5×5 k-mesh, 9×9×9 k-mesh for the density of states, spin-polarised): 3.4 min on 16 vCPUs (AMD EPYC)."]}}